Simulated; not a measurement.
{"formula": "Sr2Ru3O8", "space_group": "C2/m", "property": "magnetic ordering temperature, exchange couplings and magnons", "method": {"name": "r²SCAN linear response, with a classical Monte Carlo", "program": "The DFT code and UppASD 6.0.2"}, "notes": ["The spins are turned slightly, with all the electrons free to relax, and the energy is mapped on E = −Σ J e·e over pairs of unit vectors, so a positive J favours parallel spins.", "The Curie–Weiss temperature is much rougher than an ordering temperature, and can have the wrong sign where couplings compete.", "A coupling's neighbours are the number of such pairs that an atom of its first site has, on average.", "With the same couplings, quantum spins S would have mean-field and Curie–Weiss temperatures (S + 1)/S times as large as these classical ones.", "An element's sites are numbered as they come in the structure.", "The remaining notes are on the crystal's structure and ground state.", "r²SCAN can choose the wrong magnetic order, or give one to a crystal that really has none."], "caution": "Some of these results are doubtful; see the notes after them.", "structure": {"cell": {"a": 11.507, "b": 6.346, "c": 5.272, "beta": 110.88}, "sites": [["Sr", "4i", 0.2804, 0, 0.8296], ["Ru", "2a", 0, 0, 0], ["Ru", "4h", 0, 0.2569, 0.5], ["O", "4i", 0.0929, 0, 0.4059], ["O", "4i", 0.3993, 0, 0.5289], ["O", "8j", 0.0982, 0.2154, 0.8869]], "relaxed_in": "r²SCAN", "starting_structure": "a calculated one, made by putting other elements into a structure from the Materials Project or the Crystallography Open Database and relaxing it with the learned potential PET-OMat"}, "values": {"neel_temperature_K": 49, "mean_field_temperature_K": 348, "curie_weiss_temperature_K": -149, "model_keeps_the_order": true, "magnon_bandwidth_meV": 81, "mean_spins_with_what_they_induce_μB": {"Ru1": 1.79, "Ru2": 1.74}, "chief_couplings": [{"pair": "Ru2–Ru2", "distance_Å": 3.08, "neighbours": 1, "spins": "opposed", "J_meV": -73.7}, {"pair": "Ru2–Ru2", "distance_Å": 3.26, "neighbours": 1, "spins": "parallel", "J_meV": 9.1}, {"pair": "Ru2–Ru2", "distance_Å": 5.27, "neighbours": 2, "spins": "parallel", "J_meV": 1.0}, {"pair": "Ru2–Ru2", "distance_Å": 6.11, "neighbours": 2, "spins": "opposed", "J_meV": -1.2}, {"pair": "Ru2–Ru2", "distance_Å": 6.2, "neighbours": 2, "spins": "parallel", "J_meV": 1.0}, {"pair": "Ru1–Ru2", "distance_Å": 3.1, "neighbours": 2, "spins": "opposed", "J_meV": 0.05}, {"pair": "Ru1–Ru2", "distance_Å": 3.1, "neighbours": 2, "spins": "opposed", "J_meV": 0.02}, {"pair": "Ru1–Ru2", "distance_Å": 5.62, "neighbours": 4, "spins": "half opposed", "J_meV": -0.18}, {"pair": "Ru1–Ru1", "distance_Å": 5.27, "neighbours": 2, "spins": "parallel", "J_meV": 4.8}]}, "ground_state": {"method": "r²SCAN", "program": "dft", "energy_above_hull_meV_per_atom": 39, "magnetic_order": "antiferromagnetic"}, "notes_on_the_results": {"notes": ["In this calculation it is an insulator.", "All of one atom's couplings add up to: Ru1 +11.9, Ru2 +90.3 meV. In such a sum each counts as positive where it favours this order. The model fades them out between 7 and 14 Å, and each sum is of the faded ones, though the chief couplings are given whole. In the model, parallel spins lie 52 meV per spin above this order, with the structure held.", "This order isn't quite stable in the model, but cooling it in UppASD finds nothing that is lower by a thousandth of its energy.", "Near its ordering temperature its more weakly coupled spins have lost most of their order, which loosens the ties among the rest. So that temperature is from a second Monte Carlo, on a larger sample that is shaped for the stiffness left there. It is only an estimate, and may be the temperature at which the order spreads across one of that sample's layers. In one direction its order has next to no stiffness, since its layers or chains are hardly coupled or since couplings cancel, and a lone layer or chain of such spins never quite orders. So the Monte Carlo's figure is only an estimate: the temperature at which the order spreads across the finite sample that was simulated, or across one of its layers. Whether and where the real crystal orders would depend on its anisotropy and on quantum fluctuations, which are left out.", "The magnons are from linear spin-wave theory without anisotropy, and a softer mode lies below the long waves, so no speed is given for them.", "The response is on a k-mesh of 105 points, with a smearing of 0.05 eV.", "Moments on 4d and 5d elements, here Ru, often shrink when they're turned far, which this model leaves out.", "The remaining notes are on the crystal's structure and ground state.", "Without a U, the gap in r²SCAN of a compound with moments on an open d shell can be several times too narrow.", "The ground state leaves out spin–orbit coupling, which is strong on Ru, and can change or remove the moments, and with them the order and any gap."]}, "run_times": {"this_property": ["r²SCAN single point (26 atoms, 40 k-points, spin-polarised, light settings): 13 s on 16 vCPUs (AMD EPYC).", "r²SCAN single point with exchange couplings (26 atoms, 105 k-points, spin-polarised): 8.2 min on 16 vCPUs (Intel Xeon).", "UppASD, classical Heisenberg Monte Carlo temperature scan with the model's ground state and spin waves (6 spins and 590 couplings per cell, supercells of some thousands of spins): 5.0 min on 2 vCPUs (AMD EPYC).", "UppASD, classical Heisenberg Monte Carlo temperature scan on a larger sample (a supercell of some tens of thousands of spins): 14 min on 4 vCPUs (AMD EPYC).", "UppASD, classical Heisenberg Monte Carlo temperature scan on a larger sample, repeated with runs 16 times as long (a supercell of some tens of thousands of spins): 47 min on 16 vCPUs (AMD EPYC).", "Together these used 16 vCPU-hours."]}}